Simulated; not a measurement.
{"material": "amorphous Ta₀.₈Zr₀.₂O₂.₄ on 4H-SiC", "family": "amorphous insulators on GaN and silicon carbide", "design": {"channel": "4H-SiC", "host": "Ta", "guest": "Zr", "share": 0.2, "nitrogen": 0}, "what": "one cell of amorphous Ta₀.₈Zr₀.₂O₂.₄", "formula": "Ta24Zr6O72", "method": "Quenched from the melt with the learned potential PET-MAD, which also gave the vibrations, and relaxed with its cell in r²SCAN (our DFT code). The gap with vibrations is from one snapshot, so its difference from the gap at rest is noisy. A gap is at Γ. It passes over one filled level for every 20 anions, and up to as many empty ones that are spread over fewer than ten atoms. The optical permittivity is from r²SCAN in VASP.", "check_against_measurements": {"summary": "Barriers for holes were compared with 18 photoemission values from three groups, mostly of simple oxides on GaN. A change of insulator within one group's values was 0.63 eV off, against 1.03 eV for predicting no change, but among the metal oxides alone it was hardly better than predicting no change. Barriers for electrons failed the same check (1.6 eV off, no better than no change), and oxynitrides, the interface's own dipole and the other properties are unchecked.", "properties": {"barrier for holes": {"bar": "missed, with an error in a change of 0.63 eV, where 0.5 was allowed and predicting no change gives 1.03", "least_change_taken_as_resolved": "0.65 eV"}}, "failed": {"barrier for electrons": "an error in a change of 1.63 eV, against a bar of 0.50 and 1.60 for predicting no change"}}, "known_limit": "Against 12 measured cases on GaN and SiC, ten of this method's conduction edges were within about 0.8 eV, as often high as low. MgO's was about 3 eV too low, and that of an oxide of Al and Ti 1.5 eV too high. So a change in the barrier for electrons between insulators was no better than predicting none.", "caveats": ["By our own rule, a cell is partly crystallised if its cations' strongest Bragg peak is over half a perfect crystal's. Glassy ones have 0.15 to 0.4 of it, and some lie between.", "The hybrid's gaps of these glasses can miss those of real films by about 2 eV either way. Silica's is 9.9 eV against a measured 8.9 (Afanas'ev and Stesmans, 2000), and MgO's barriers on GaN are 2.3 eV for holes and 0.1 for electrons, against a measured 1.2 and 2.8 (Supardan and colleagues, 2019)."], "quench_ps": 13.8, "partly_crystallised": false, "density_g_cm3": 6.18, "optical_permittivity_zz": 3.776, "gap_ev": {"r2scan": 4.095, "hse06": 5.153, "dielectric_dependent_pbe0": 6.058, "dielectric_dependent_pbe0_with_vibrations": 5.746}, "cations": {"Ta": {"anions_around": 5.542, "median_bond_angstrom": 1.95}, "Zr": {"anions_around": 6.0, "median_bond_angstrom": 2.083}}, "largest_force_left_ev_angstrom": 0.036, "structure_from_learned_potential": {"lattice_angstrom": [[11.713, 0.0, 0.0], [0.0, 11.713, 0.0], [0.0, 0.0, 11.713]], "sites_fractional": [["Ta", 0.8949, 0.1183, 0.0968], ["Ta", 0.3524, 0.3882, 0.4399], ["O", 0.4769, 0.5136, 0.7684], ["O", 0.9563, 0.5078, 0.0622], ["Zr", 0.4834, 0.8818, 0.9498], ["O", 0.3768, 0.7243, 0.7096], ["O", 0.8139, 0.7436, 0.476], ["Ta", 0.7716, 0.9143, 0.796], ["O", 0.7582, 0.4679, 0.616], ["O", 0.68, 0.4471, 0.3699], ["Ta", 0.2519, 0.7501, 0.1079], ["O", 0.6693, 0.2072, 0.2813], ["O", 0.8861, 0.1884, 0.948], ["O", 0.6448, 0.6061, 0.5193], ["Zr", 0.5014, 0.653, 0.6247], ["Ta", 0.9569, 0.1725, 0.8043], ["O", 0.5115, 0.3033, 0.4405], ["O", 0.6197, 0.9192, 0.8382], ["O", 0.8915, 0.2155, 0.2174], ["O", 0.7219, 0.6669, 0.1372], ["Ta", 0.6228, 0.4289, 0.5163], ["O", 0.9131, 0.2495, 0.6704], ["O", 0.644, 0.6462, 0.7294], ["O", 0.6556, 0.0197, 0.4805], ["O", 0.9207, 0.3757, 0.4203], ["O", 0.0254, 0.6295, 0.3933], ["O", 0.0727, 0.0636, 0.8125], ["O", 0.1653, 0.5309, 0.927], ["Ta", 0.3804, 0.2169, 0.0122], ["O", 0.5404, 0.8118, 0.5558], ["Zr", 0.9144, 0.3956, 0.5837], ["Ta", 0.2387, 0.0327, 0.8107], ["O", 0.3214, 0.1512, 0.1573], ["Ta", 0.0293, 0.6195, 0.9477], ["Zr", 0.1211, 0.5929, 0.5407], ["O", 0.5195, 0.5967, 0.211], ["O", 0.2318, 0.7811, 0.2658], ["O", 0.2755, 0.1286, 0.6937], ["O", 0.3801, 0.4101, 0.2877], ["Zr", 0.4138, 0.4764, 0.1327], ["Ta", 0.5724, 0.7399, 0.1816], ["O", 0.0366, 0.8732, 0.4079], ["O", 0.8084, 0.7885, 0.7003], ["O", 0.1991, 0.748, 0.5062], ["Ta", 0.5851, 0.5733, 0.8815], ["O", 0.4627, 0.5, 0.5269], ["O", 0.1779, 0.6089, 0.7059], ["O", 0.237, 0.9171, 0.0646], ["O", 0.5186, 0.2511, 0.1051], ["O", 0.3777, 0.8887, 0.4041], ["Ta", 0.2118, 0.8719, 0.4027], ["O", 0.7335, 0.5171, 0.9217], ["Ta", 0.8026, 0.5378, 0.0666], ["Ta", 0.6061, 0.1669, 0.426], ["O", 0.08, 0.7433, 0.8571], ["O", 0.446, 0.2478, 0.8583], ["Ta", 0.1988, 0.0513, 0.1391], ["O", 0.0596, 0.1118, 0.0878], ["O", 0.1054, 0.7065, 0.0777], ["Ta", 0.5328, 0.9131, 0.4351], ["O", 0.0803, 0.4295, 0.6262], ["O", 0.3596, 0.2975, 0.5981], ["O", 0.3078, 0.5998, 0.1181], ["O", 0.7255, 0.1022, 0.0858], ["O", 0.5725, 0.3414, 0.6579], ["O", 0.2203, 0.0128, 0.5019], ["O", 0.237, 0.4941, 0.4658], ["Ta", 0.1243, 0.4434, 0.7908], ["O", 0.931, 0.5894, 0.5951], ["Ta", 0.5837, 0.1113, 0.1512], ["O", 0.8912, 0.7649, 0.2247], ["O", 0.2689, 0.2439, 0.4166], ["O", 0.0625, 0.2996, 0.8323], ["O", 0.3812, 0.9628, 0.8454], ["O", 0.7662, 0.4205, 0.1631], ["O", 0.9775, 0.5269, 0.8233], ["O", 0.8762, 0.6947, 0.9955], ["O", 0.5581, 0.7136, 0.9457], ["O", 0.8374, 0.0523, 0.7561], ["O", 0.4398, 0.8074, 0.1174], ["Ta", 0.3099, 0.1389, 0.531], ["Ta", 0.7807, 0.6496, 0.6089], ["Ta", 0.8192, 0.8226, 0.0848], ["O", 0.1772, 0.9976, 0.2825], ["O", 0.32, 0.3551, 0.0378], ["O", 0.5388, 0.0453, 0.2953], ["O", 0.493, 0.037, 0.0381], ["O", 0.3119, 0.7552, 0.9344], ["O", 0.8409, 0.8963, 0.9343], ["O", 0.2788, 0.401, 0.7732], ["Ta", 0.2344, 0.7423, 0.7921], ["Ta", 0.9384, 0.7564, 0.3746], ["O", 0.891, 0.9606, 0.1379], ["O", 0.6633, 0.8656, 0.0938], ["Ta", 0.432, 0.3521, 0.7375], ["O", 0.5941, 0.81, 0.3237], ["Zr", 0.7967, 0.3332, 0.3121], ["O", 0.7203, 0.2652, 0.4865], ["O", 0.2558, 0.1223, 0.9504], ["O", 0.4566, 0.0851, 0.4986], ["O", 0.5195, 0.4838, 0.9941], ["O", 0.2022, 0.8892, 0.7392]]}, "structure_after_r2scan": {"lattice_angstrom": [[11.969, -0.043, 0.058], [-0.043, 11.309, -0.074], [0.058, -0.074, 11.995]], "sites_fractional": [["Ta", 0.9014, 0.1422, 0.0906], ["Ta", 0.3539, 0.3903, 0.4409], ["O", 0.4832, 0.5029, 0.7788], ["O", 0.9542, 0.4917, 0.037], ["Zr", 0.4726, 0.8794, 0.9407], ["O", 0.3706, 0.7048, 0.7251], ["O", 0.8107, 0.7498, 0.4927], ["Ta", 0.7618, 0.9114, 0.8055], ["O", 0.7535, 0.4596, 0.6176], ["O", 0.6718, 0.4511, 0.3745], ["Ta", 0.2658, 0.7399, 0.1084], ["O", 0.6764, 0.2043, 0.2774], ["O", 0.8992, 0.207, 0.9441], ["O", 0.6419, 0.6057, 0.5313], ["Zr", 0.4995, 0.6501, 0.6357], ["Ta", 0.9626, 0.1727, 0.8023], ["O", 0.5105, 0.3006, 0.4371], ["O", 0.6108, 0.9191, 0.8353], ["O", 0.8954, 0.246, 0.2056], ["O", 0.7131, 0.6896, 0.1128], ["Ta", 0.62, 0.424, 0.5186], ["O", 0.9154, 0.2409, 0.6689], ["O", 0.6409, 0.645, 0.735], ["O", 0.6457, 0.0123, 0.4763], ["O", 0.9119, 0.3744, 0.4214], ["O", 0.0082, 0.6286, 0.3929], ["O", 0.0738, 0.0592, 0.8097], ["O", 0.1868, 0.5647, 0.8918], ["Ta", 0.3912, 0.2016, 0.0106], ["O", 0.5173, 0.8096, 0.5595], ["Zr", 0.9078, 0.389, 0.5811], ["Ta", 0.2374, 0.0284, 0.809], ["O", 0.3226, 0.1436, 0.1516], ["Ta", 0.0394, 0.623, 0.9529], ["Zr", 0.114, 0.5931, 0.5272], ["O", 0.5328, 0.5948, 0.2061], ["O", 0.235, 0.7759, 0.2598], ["O", 0.2759, 0.122, 0.6906], ["O", 0.3868, 0.4165, 0.2935], ["Zr", 0.4335, 0.4607, 0.1367], ["Ta", 0.5715, 0.7471, 0.1814], ["O", 0.0319, 0.8773, 0.4055], ["O", 0.8072, 0.7852, 0.7115], ["O", 0.1904, 0.7472, 0.4913], ["Ta", 0.5904, 0.5683, 0.8867], ["O", 0.4611, 0.4995, 0.5328], ["O", 0.1644, 0.6158, 0.6885], ["O", 0.226, 0.9081, 0.068], ["O", 0.5222, 0.2423, 0.1099], ["O", 0.3689, 0.8881, 0.3968], ["Ta", 0.2058, 0.875, 0.3916], ["O", 0.742, 0.5282, 0.9219], ["Ta", 0.8134, 0.5499, 0.0614], ["Ta", 0.6024, 0.1615, 0.4166], ["O", 0.0731, 0.7559, 0.8696], ["O", 0.4432, 0.2393, 0.8552], ["Ta", 0.1946, 0.0522, 0.1342], ["O", 0.0617, 0.1246, 0.0876], ["O", 0.1269, 0.6733, 0.0812], ["Ta", 0.519, 0.9071, 0.4372], ["O", 0.0753, 0.4232, 0.6162], ["O", 0.3586, 0.2962, 0.5938], ["O", 0.3328, 0.5906, 0.1134], ["O", 0.7357, 0.1218, 0.079], ["O", 0.5645, 0.3311, 0.6528], ["O", 0.2132, 0.0117, 0.4975], ["O", 0.2357, 0.4941, 0.4637], ["Ta", 0.1269, 0.449, 0.769], ["O", 0.9239, 0.5835, 0.5989], ["Ta", 0.5975, 0.0988, 0.1475], ["O", 0.8648, 0.7784, 0.2448], ["O", 0.2739, 0.2413, 0.4159], ["O", 0.0722, 0.3, 0.8171], ["O", 0.3832, 0.9678, 0.8385], ["O", 0.7749, 0.4542, 0.1781], ["O", 0.9928, 0.5258, 0.826], ["O", 0.9025, 0.7023, 0.0335], ["O", 0.5552, 0.7137, 0.9453], ["O", 0.8362, 0.0508, 0.7759], ["O", 0.4421, 0.8106, 0.1159], ["Ta", 0.3097, 0.1358, 0.5303], ["Ta", 0.7771, 0.6469, 0.6164], ["Ta", 0.8146, 0.8403, 0.1011], ["O", 0.1708, 0.0, 0.2764], ["O", 0.3373, 0.3483, 0.0377], ["O", 0.539, 0.0464, 0.2914], ["O", 0.4971, 0.0377, 0.031], ["O", 0.3177, 0.759, 0.9386], ["O", 0.8146, 0.8799, 0.9444], ["O", 0.2808, 0.4036, 0.7629], ["Ta", 0.2311, 0.7208, 0.8051], ["Ta", 0.926, 0.7629, 0.3844], ["O", 0.8963, 0.9779, 0.136], ["O", 0.6653, 0.9035, 0.1317], ["Ta", 0.4296, 0.3446, 0.7367], ["O", 0.5831, 0.8021, 0.3294], ["Zr", 0.7912, 0.3435, 0.3113], ["O", 0.7142, 0.2625, 0.4823], ["O", 0.2574, 0.1155, 0.9511], ["O", 0.4519, 0.0786, 0.494], ["O", 0.5377, 0.473, 0.999], ["O", 0.207, 0.876, 0.7504]]}, "run_times": ["r²SCAN and HSE06 on the channel's crystal in our DFT code (8 atoms): 8 s on 16 vCPUs (Intel Xeon).", "melt, quench and vibrations of the glass with PET-MAD, 6 runs (102 atoms): 1,715 to 2,335 s each on 4 vCPUs (AMD EPYC).", "r²SCAN relaxation of the glass in our DFT code, 6 runs (102 atoms): 155 to 706 s each on 16 vCPUs (AMD EPYC, Intel Xeon).", "levels of the glass in our DFT code, once with HSE06 and twice with dielectric-dependent PBE0, 6 runs (102 atoms): 249 to 494 s each on 16 vCPUs (AMD EPYC, Intel Xeon).", "melt and quench of the insulator on the channel with PET-MAD, 10 runs (265 atoms): 671 to 2,036 s each on 16 vCPUs (AMD EPYC, Intel Xeon).", "r²SCAN relaxation of the stack in our DFT code, 10 runs (361 atoms): 168 to 348 s each on 16 vCPUs (AMD EPYC, Intel Xeon)."]}